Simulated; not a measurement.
{"formula": "Ti3Si", "space_group": "Cmcm", "property": "relaxed structure and formation energy", "method": {"name": "r²SCAN", "program": "dft", "known_error": "On alloys and other crystals with few anions or none in our tests, it missed measured formation enthalpies by 0.05 eV per atom and volumes by 1.5% on average. Its competing phases and elements may have used one too. Put on one zero, their energies agreed within 0.13 meV per atom in nine of ten, but about one magnetic run in fifty ended in another state."}, "notes": ["The hull is built from a list of measured and predicted phases of these elements, in the same method. Most of those were relaxed by a learned potential and then loosely by DFT, which in a few left the potential's cell as it was.", "In our tests the cohesive energies of 22 transition metals missed by 0.4 eV per atom on average, and a compound carries its elements' errors in proportion.", "The states at the Fermi level are averaged over about 0.1 eV.", "A label such as Ti1 counts that element's sites, in the structure's order.", "The formation energy is relative to ω-Ti (lower in r²SCAN than its usual form) and diamond Si."], "caution": "Some of these results are doubtful; see the notes after them.", "values": {"formation_energy_eV_per_atom": -0.489, "energy_above_hull_meV_per_atom": 47, "cohesive_energy_eV_per_atom": 5.17, "band_gap_eV": 0.0, "states_at_fermi_level_per_eV_per_atom": 0.43, "unenhanced_sommerfeld_coefficient_mJ_per_K2_per_mol_of_atoms": 1.02, "density_g_per_cm3": 4.58, "volume_Å3_per_atom": 15.55, "magnetic_order": "antiferromagnetic", "kind_of_order_is_decided_in_this_method": true, "net_moment_μB_per_formula_unit": 0.0, "dimensions_of_bonding": 3, "is_polar": false, "nearest_neighbours_Å": {"Ti–Si": 2.71, "Ti–Ti": 2.72}, "neighbours": {"Ti1": "8 Ti (2 at 2.77, 2 at 2.78 and 4 at 2.79 Å) and 4 Si (2 at 2.84 and 2 at 2.97 Å) [anticuboctahedron]", "Ti2": "4 Si (2 at 2.71, 1 at 2.72 and 1 at 2.84 Å) and 8 Ti at 2.72 to 3.20 Å", "Si": "12 Ti at 2.71 to 2.97 Å [anticuboctahedron]"}, "shortest_distances_of_other_pairs_Å": {"Si–Si": 3.88}, "lowest_mixture_of_other_formulas": [{"formula": "Ti2Si", "space_group": "I4/mcm", "share_of_atoms": 0.75, "formation_energy_eV_per_atom": -0.714, "structure_is_by_analogy": true}, {"formula": "Ti", "share_of_atoms": 0.25}], "energy_above_that_mixture_meV_per_atom": 47}, "structure": {"cell": {"a": 5.926, "b": 9.376, "c": 4.479}, "sites": [["Ti", "4c", 0, 0.1457, 0.25], ["Ti", "8g", 0.2297, 0.4032, 0.25], ["Si", "4c", 0, 0.6689, 0.25]], "relaxed_in": "r²SCAN", "before_relaxation": {"source": "a calculated one from the Open Quantum Materials Database", "space_group": "Cmcm", "cell": {"a": 5.963, "b": 9.168, "c": 4.533}, "sites": [["Ti", "4c", 0, 0.1357, 0.25], ["Ti", "8g", 0.2235, 0.4033, 0.25], ["Si", "4c", 0, 0.6711, 0.25]]}}, "notes_on_the_results": {"notes": ["DFT reaches this structure both by itself and after a learned potential has taken the relaxation's first steps. No distortion of lower symmetry was looked for, except any that an order of spins or orbitals brings, so the crystal may be unstable against one.", "Another structure of this formula, one from the Materials Project in space group P4_2/n, lies 39 meV per atom below the crystal. That structure has a formation energy of −0.527 eV per atom and 16.4 Å³ per atom, and is listed with 32 atoms in its primitive cell. On its own mesh of k-points, that structure's gap is zero in r²SCAN. The Materials Project or the COD lists a sample in that space group.", "Only some starts reach its moments, and DFT often gives such a metal moments that the real one lacks, so this one's may not be real."]}, "run_times": {"relaxation_and_ground_state": ["The learned potential PET-MAD, first guess at the structure, which DFT may not use (8 atoms): 20 s on 4 vCPUs (AMD EPYC).", "r²SCAN single point, 27 runs (8 atoms): from 9 s (80 k-points, spin-polarised) to 35 s (360 k-points, spin-polarised, light settings) on 4 vCPUs (AMD EPYC), summing to 8.3 min.", "r²SCAN single point, 26 runs: from 9 s (16 atoms, 224 k-points, light settings) to 60 s (32 atoms, 192 k-points, spin-polarised) on 16 vCPUs (AMD EPYC), summing to 9.4 min.", "r²SCAN relaxation, 8 runs: from 6 s (8 atoms, 300 k-points, 7 steps) to 63 s (16 atoms, 168 k-points, spin-polarised, 9 steps) on 16 vCPUs (AMD EPYC), summing to 3.9 min.", "r²SCAN relaxation (8 atoms, 120 k-points, 7 steps): 17 s on 4 vCPUs (AMD EPYC).", "r²SCAN single point (16 atoms, 180 k-points, spin-polarised, light settings): 25 s on 16 vCPUs (AMD EPYC).", "r²SCAN single point with band energies (16 atoms, 378 k-points, bands at 170 k-points, spin-polarised): 41 s on 16 vCPUs (AMD EPYC).", "Together these used 4.5 vCPU-hours."]}}